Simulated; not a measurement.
{"formula": "Mg4MnSe5", "space_group": "I-4", "property": "magnetic ordering temperature, exchange couplings and magnons", "method": {"name": "r²SCAN+rVV10 fit to collinear orders' energies, with a classical Monte Carlo", "program": "The DFT code and UppASD 6.0.2", "known_error": "On insulators in our tests, it came within a quarter of the measured ordering temperature for 8 of 17, and was mostly too high."}, "notes": ["These values belong to the calculated collinear order, which may well not be the real one, and another order would have others.", "The couplings are from the energies of collinear orders, with the relaxed crystal held. 12 runs were made, in cells of up to 40 atoms. The k-meshes have 8 to 24 points.", "The Curie–Weiss temperature is much rougher than an ordering temperature, and can have the wrong sign where couplings compete.", "A coupling's neighbours are the number of such pairs that an atom of its first site has, on average.", "With the same couplings, quantum spins S would have mean-field and Curie–Weiss temperatures (S + 1)/S times as large as these classical ones.", "For Cr, Mn, Fe and Ni, r²SCAN's couplings are about 1.2 to 2.2 times too strong (judging by Alaei et al., arXiv:2504.15764). Classical spins order too low, which partly hides that in the temperature.", "The remaining notes are on the crystal's structure and ground state.", "Without a U, the gap in r²SCAN+rVV10 of a compound with moments on an open d shell can be several times too narrow.", "r²SCAN+rVV10 can choose the wrong magnetic order, or give one to a crystal that really has none."], "caution": "Some of these results are doubtful; see the notes after them.", "values": {"neel_temperature_K": null, "mean_field_temperature_K": null, "curie_weiss_temperature_K": -2.4, "model_keeps_the_order": null, "magnon_bandwidth_meV": null, "mean_spins_with_what_they_induce_μB": {"Mn": 5.0}, "chief_couplings": [{"pair": "Mn–Mn", "distance_Å": 5.91, "neighbours": 2, "spins": "opposed", "J_meV": -0.18}, {"pair": "Mn–Mn", "distance_Å": 7.24, "neighbours": 8, "spins": "half opposed", "J_meV": -0.03}]}, "structure": {"cell": {"a": 9.348, "c": 5.913}, "sites": [["Mg", "8g", 0.1002, 0.2994, 0.4993], ["Mn", "2a", 0, 0, 0], ["Se", "2c", 0, 0.5, 0.25], ["Se", "8g", 0.0988, 0.8013, 0.7525]], "relaxed_in": "r²SCAN+rVV10", "starting_structure": "a calculated one, made by putting other elements into a structure from the Materials Project or the Crystallography Open Database and relaxing it with the learned potential PET-OMat"}, "ground_state": {"method": "r²SCAN+rVV10", "program": "dft", "energy_above_hull_meV_per_atom": 31, "magnetic_order": "antiferromagnetic", "kind_of_order_is_decided_in_this_method": false}, "notes_on_the_results": {"notes": ["They are fitted to E = −Σ J e·e over pairs of unit vectors, so a positive J favours parallel spins. There are 3 couplings, out to 9.3 Å, which take in those of longer bonds. Of the couplings, 1 is too small to tell from none, and taken as none. The fit misses the energies by 0.03 meV per spin, where those energies span 0.54 meV per spin. So large a misfit could hide weak couplings that matter, so the results are rough.", "All of one atom's couplings add up to: Mn +0.35 meV. In such a sum each counts as positive where it favours this order. In the model, parallel spins lie 0.49 meV per spin above this order, with the structure held.", "Cooled in UppASD, the model ends in a spiral or canted state, 0.01 meV per spin below this order. That gain is 7.1% of the cooled state's energy. In that state the Mn–Mn pairs at 7.24 Å that are parallel in this order have a mean cosine of −0.14, and the Mn–Mn pairs at 7.24 Å that are opposed in this order have a mean cosine of −0.22. The gain is under twice what the fit misses its own energies by, so it doesn't show which state is really lower.", "In a classical Monte Carlo (UppASD) the cooled state orders at 0.43 K, against 1.5 K in mean field. Since that state isn't the collinear order that was calculated, neither of its temperatures is given as a value.", "The remaining notes are on the crystal's structure and ground state.", "The magnetic order is undecided, since the lowest states are too close to rank with confidence.", "The gap depends on the order: in r²SCAN+rVV10 and on the same k-points, another state, with a net moment of 5.0 μB per formula unit, has a gap that is 0.21 eV narrower."]}, "run_times": {"this_property": ["r²SCAN+rVV10 single point, 10 runs (spin-polarised): from 12 s (20 atoms, 16 k-points) to 29 s (40 atoms, 15 k-points) on 16 vCPUs (AMD EPYC), summing to 2.9 min.", "r²SCAN+rVV10 single point, 2 runs (20 atoms, 16 k-points, spin-polarised): 17 to 28 s each on 4 vCPUs (AMD EPYC).", "UppASD, classical Heisenberg Monte Carlo temperature scan with the model's ground state (2 spins and 10 couplings per cell, supercells of some thousands of spins): 25 s on 16 vCPUs (Intel Xeon).", "Together these used 57 vCPU-minutes."]}}